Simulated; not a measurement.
{"formula": "La2RhAl7", "space_group": "P-4m2", "property": "relaxed structure and formation energy", "method": {"name": "r²SCAN", "program": "dft", "known_error": "On alloys and other crystals with few anions or none in our tests, it missed measured formation enthalpies by 0.05 eV per atom and volumes by 1.5% on average. Its competing phases and elements may have used any of our builds. Put on one zero, their energies agreed within 0.13 meV per atom in nine of ten, but about one magnetic run in fifty ended in another state."}, "notes": ["A learned potential took the relaxation's first steps, and DFT finished it. No distortion of lower symmetry was looked for, except any that an order of spins or orbitals brings, so the crystal may be unstable against one.", "The hull is built from a list of measured and predicted phases of these elements, in the same method. Most of those were relaxed by a learned potential and then loosely by DFT, which in a few left the potential's cell as it was.", "In our tests the cohesive energies of 22 transition metals missed by 0.4 eV per atom on average, and a compound carries its elements' errors in proportion.", "The states at the Fermi level are averaged over about 0.1 eV.", "A label such as Al1 counts that element's sites, in the structure's order.", "The formation energy is relative to double hcp La, fcc Rh and fcc Al.", "Our list of phases has no other structure of this formula, so none was compared."], "structure": {"cell": {"a": 4.29, "c": 11.091}, "sites": [["La", "2g", 0, 0.5, 0.2494], ["Rh", "1a", 0, 0, 0], ["Al", "1b", 0.5, 0.5, 0], ["Al", "1c", 0.5, 0.5, 0.5], ["Al", "1d", 0, 0, 0.5], ["Al", "2g", 0, 0.5, 0.6419], ["Al", "2g", 0, 0.5, 0.8776]], "relaxed_in": "r²SCAN", "before_relaxation": {"source": "a calculated one from the Alexandria database", "space_group": "P-4m2", "cell": {"a": 4.297, "c": 11.127}, "sites": [["La", "2g", 0, 0.5, 0.2486], ["Rh", "1a", 0, 0, 0], ["Al", "1b", 0.5, 0.5, 0], ["Al", "1c", 0.5, 0.5, 0.5], ["Al", "1d", 0, 0, 0.5], ["Al", "2g", 0, 0.5, 0.6427], ["Al", "2g", 0, 0.5, 0.8766]]}}, "values": {"formation_energy_eV_per_atom": -0.548, "energy_above_hull_meV_per_atom": 97, "cohesive_energy_eV_per_atom": 4.39, "band_gap_eV": 0.0, "states_at_fermi_level_per_eV_per_atom": 0.34, "unenhanced_sommerfeld_coefficient_mJ_per_K2_per_mol_of_atoms": 0.81, "density_g_per_cm3": 4.63, "volume_Å3_per_atom": 20.41, "magnetic_order": "none", "dimensions_of_bonding": 3, "is_polar": false, "nearest_neighbours_Å": {"Al–Al": 2.54, "Rh–Al": 2.54, "La–Al": 3.26}, "neighbours": {"La": "14 Al at 3.26 to 3.51 Å and 2 Rh at 3.50 Å", "Rh": "8 Al (4 at 2.54 and 4 at 3.03 Å) and 4 La at 3.50 Å [distorted cuboctahedron]", "Al1": "4 Al at 2.54 Å, 4 Rh at 3.03 Å and 4 La at 3.50 Å [distorted cuboctahedron]", "Al2 and Al3": "8 Al (4 at 2.66 and 4 at 3.03 Å) and 4 La at 3.51 Å [distorted cuboctahedron]", "Al4": "5 Al (1 at 2.61 and 4 at 2.66 Å) and 4 La at 3.26 Å", "Al5": "2 Rh at 2.54 Å, 3 Al (2 at 2.54 and 1 at 2.61 Å) and 4 La at 3.34 Å"}, "lowest_mixture_of_other_formulas": [{"formula": "LaAl3", "space_group": "P6_3/mmc", "share_of_atoms": 0.533, "formation_energy_eV_per_atom": -0.481, "structure_is_from": "the Materials Project"}, {"formula": "La2Rh3Al9", "space_group": "Cmcm", "share_of_atoms": 0.467, "formation_energy_eV_per_atom": -0.833, "structure_is_from": "the Materials Project"}], "energy_above_that_mixture_meV_per_atom": 97}, "notes_on_the_results": {"notes": ["No lower state came from starting with parallel or opposed spins."]}, "run_times": {"relaxation_and_ground_state": ["The learned potential PET-MAD, first guess at the structure, which DFT may not use (10 atoms): 14 s on 4 vCPUs (AMD EPYC).", "r²SCAN single point, 9 runs (10 atoms): from 12 s (196 k-points, light settings) to 44 s (64 k-points, spin-polarised) on 4 vCPUs (Intel Xeon), summing to 3.5 min.", "r²SCAN single point, 3 runs (20 atoms, spin-polarised, light settings): from 9 s (98 k-points) to 18 s (128 k-points) on 16 vCPUs (Intel Xeon), summing to 38 s.", "r²SCAN relaxation (10 atoms, 196 k-points, 5 steps): 5 s on 16 vCPUs (AMD EPYC).", "r²SCAN single point with band energies (10 atoms, 256 k-points, bands at 121 k-points): 9 s on 16 vCPUs (Intel Xeon).", "Together these used 29 vCPU-minutes."]}}